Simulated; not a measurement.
{"formula": "ZrNiCuIn", "space_group": "F-43m", "property": "orbital make-up of the electronic states", "method": {"name": "r²SCAN, with Löwdin's projections of the states", "program": "our DFT code", "known_error": "In our tests on 61 crystals, our DFT code and VASP agreed within 0.05 eV on a centre and 1 point on a share nine times in ten, but another choice of orbitals often changes a share by 10 to 60% of itself, and typically moves a centre by 0.1 eV, or by 0.3 for an early metal's d and 0.7 for a metal's p."}, "notes": ["Our DFT code projects the states on free atoms' orbitals, made orthogonal by Löwdin's method, and our own script averages over energy, so counts and shares are approximate.", "A shell's centre is the mean energy of the middle 80% of its filled states, over all its element's atoms, and its marks are the means around their 10% and 90% points. Its count includes its share of the bonds, so a formally empty shell has one too.", "Energies are from the Fermi level, and states are counted down to −12 eV, or −17 for Zr 4d, In 5s and In 5p. A shell may have gaps between its marks, so its centre is a mean and needn't be a level. Weight in a distant band can pull a mark far out, and the centre too.", "Densities of states are of both spins, and are converged to about 5%, except beside narrow peaks and in dips. Those at the Fermi level are averaged over about 0.1 eV, so beside a steep edge they take in its tail.", "The rest of the states lies in shells that aren't named, such as most elements' outer s, or in no orbital, as between the atoms. Most metals' empty p shells aren't projected on, so their neighbours' counts and shares take in part of that weight.", "These states are calculated without spin–orbit coupling, which would split In 5p."], "values": {"filled_shells": {"Zr 4d": {"electrons_per_atom": 3.3, "centre_eV": -2.37, "lower_mark_eV": -5.3, "upper_mark_eV": -0.3}, "Ni 3d": {"electrons_per_atom": 8.9, "centre_eV": -1.74, "lower_mark_eV": -2.8, "upper_mark_eV": -0.8}, "Cu 3d": {"electrons_per_atom": 9.7, "centre_eV": -3.38, "lower_mark_eV": -4.1, "upper_mark_eV": -2.3}, "In 5s": {"electrons_per_atom": 1.2, "centre_eV": -6.66, "lower_mark_eV": -8.3, "upper_mark_eV": -2.9}, "In 5p": {"electrons_per_atom": 2.7, "centre_eV": -3.06, "lower_mark_eV": -5.5, "upper_mark_eV": -0.6}}, "states_at_the_fermi_level_per_eV_per_atom": 0.38, "mean_states_per_eV_per_atom_in_ranges_from_the_fermi_level": {"−1.5 to 0 eV": 0.73, "−0.3 to 0 eV": 0.63, "0 to 0.3 eV": 0.27, "0 to 1.5 eV": 0.31}, "shares_at_the_fermi_level_percent": {"Zr 4d": 43, "Ni 3d": 25, "In 5p": 15, "Cu 3d": 9, "In 5s": 1, "the rest": 8}, "states_at_the_fermi_level_per_eV_per_atom_of_its_element": {"Zr 4d": 0.66, "Ni 3d": 0.39, "Cu 3d": 0.13, "In 5s": 0.009, "In 5p": 0.22}}, "structure": {"cell": {"a": 6.322}, "sites": [["Zr", "4a", 0, 0, 0], ["Ni", "4c", 0.25, 0.25, 0.25], ["Cu", "4d", 0.75, 0.75, 0.75], ["In", "4b", 0.5, 0.5, 0.5]], "relaxed_in": "r²SCAN", "starting_structure": "a calculated one from the Open Quantum Materials Database"}, "ground_state": {"method": "r²SCAN", "program": "our DFT code", "energy_above_hull_meV_per_atom": 0, "magnetic_order": "none"}, "notes_on_the_results": {"notes": ["Within 1.5 eV of the Fermi level the density of states, per eV and atom and averaged over about 0.1 eV, is highest (1.77) at the lower end of that range. Within 1.5 eV of the Fermi level it is lowest (0.19) at +0.35 eV."]}, "run_times": {"this_property": ["Our DFT code, r²SCAN single point with density of states (4 atoms, 10×10×10 k-mesh, 18×18×18 k-mesh for the density of states): 23 s on 4 vCPUs (AMD EPYC)."]}}